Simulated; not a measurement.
{"formula": "Ag4BrF3", "space_group": "Cmmm", "property": "electric field gradients and quadrupole couplings", "method": {"name": "r²SCAN", "program": "dft", "known_error": "In our tests on 74 crystals, 83 quadrupole couplings of various elements lay typically 10% from the measured ones, and within 25% four times in five, though small ones can be far off."}, "notes": ["The gradients are for atoms at rest. Vzz is the tensor's principal value of largest size. A coupling is the size of eQVzz/h, for the isotope's tabulated quadrupole moment Q (Stone, IAEA, INDC(NDS)-0833, 2021). A site's number counts its element's sites in the structure's order.", "The remaining notes are on the crystal's structure and ground state.", "r²SCAN puts Cu's and Ag's filled d levels too high, so such a compound's gap is typically 1 to 2 eV too narrow, and can close."], "values": {"sites": {"Ag1": {"Vzz_1e21_V_per_m2": 2.38, "asymmetry": 0.49}, "Ag2": {"Vzz_1e21_V_per_m2": 3.53, "asymmetry": 0.74}, "Br": {"Vzz_1e21_V_per_m2": -6.64, "asymmetry": 0.26, "Vzz_axis": "along c", "isotope": "79Br", "quadrupole_coupling_size_MHz": 49.6, "highest_NQR_line_MHz": 25.1}, "F1": {"Vzz_1e21_V_per_m2": -4.56, "asymmetry": 0.29}, "F2": {"Vzz_1e21_V_per_m2": -3.38, "asymmetry": 0.74}}}, "structure": {"cell": {"a": 6.872, "b": 10.062, "c": 3.894}, "sites": [["Ag", "4g", 0.2169, 0, 0], ["Ag", "4j", 0, 0.2348, 0.5], ["Br", "2c", 0.5, 0, 0.5], ["F", "2d", 0, 0, 0.5], ["F", "4e", 0.25, 0.25, 0]], "relaxed_in": "r²SCAN", "starting_structure": "a calculated one from the Alexandria database"}, "ground_state": {"method": "r²SCAN", "program": "dft", "energy_above_hull_meV_per_atom": 36, "magnetic_order": "none"}, "notes_on_the_results": {"notes": ["By Löwdin's projections, Br's p orbital along the axis of Vzz holds 1.85 electrons, and the two across it 1.80 each on average. These counts move charge from anions to cations, so they compare only between sites with like neighbours, and to about 0.03 electron. In our tests an imbalance of under 0.2 electron followed the gradient poorly.", "At Ag1, Ag2, F1 and F2, a coarser mesh of k-points may change the gradient by up to a quarter, or by 0.04 × 10²¹ V/m² where it is small."]}, "run_times": {"this_property": ["r²SCAN single point with electric field gradients, 2 runs (8 atoms): 16 s (1,440 k-points) and 40 s (2,880 k-points) on 16 vCPUs (Intel Xeon).", "r²SCAN single point (8 atoms, 672 k-points): 43 s on 4 vCPUs (Intel Xeon).", "Together these used 18 vCPU-minutes."]}}